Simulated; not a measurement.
{"formula": "Ti8InBi2", "space_group": "C2/m", "property": "altermagnetism and spin splitting", "method": {"name": "r²SCAN", "program": "dft", "known_error": "Its classing of a given order agreed with a second analysis for all 137 antiferromagnets in our tests, so it is as sure as the calculated order and structure."}, "notes": ["The values leave out spin–orbit coupling.", "The remaining notes are on the crystal's structure and ground state.", "r²SCAN can give a metal moments that are too large, or that the real one lacks, and can choose the wrong order."], "values": {"is_altermagnet": false, "largest_spin_moment_within_a_sphere_μB": 1.14}, "structure": {"cell": {"a": 14.121, "b": 4.703, "c": 7.251, "beta": 119.52}, "sites": [["Ti", "4i", 0.0863, 0, 0.4464], ["Ti", "4i", 0.18, 0, 0.8933], ["Ti", "4i", 0.3557, 0, 0.8129], ["Ti", "4i", 0.4678, 0, 0.2567], ["In", "2a", 0, 0, 0], ["Bi", "4i", 0.2915, 0, 0.3533]], "relaxed_in": "r²SCAN", "starting_structure": "a calculated one from the Alexandria database"}, "ground_state": {"method": "r²SCAN", "program": "dft", "energy_above_hull_meV_per_atom": 36, "magnetic_order": "antiferromagnetic"}, "notes_on_the_results": {"notes": ["In the calculated order, spins are opposed in all of the Ti3–Ti4 pairs at 2.78 Å and in none at 2.80 Å. An element's sites are numbered as they come in the structure. The real crystal's pattern can be another.", "It isn't an altermagnet, since a translation takes one spin's atoms to the other's, which makes the two spins' bands the same at every k-point. None of the orders that were searched is one."]}}